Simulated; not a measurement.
{"formula": "Si3N4", "space_group": "Fd-3m", "property": "relaxed structure and ground state", "method": {"name": "SCAN", "program": "VASP 6.6.1", "in_general": "The crystal is relaxed with density functional theory in VASP, a plane-wave PAW code, using SCAN, a meta-GGA functional, with spin. DFT starts from a learned potential's guess (PET-MAD or PET-OMat) where that lies near the starting structure, and from the starting structure too where the guess goes far. A few collinear magnetic orders are tried wherever a moment survives, and the relaxation keeps the starting symmetry unless such an order lowers it. All this is at 0 K, for perfectly ordered crystals, without zero-point energy, spin–orbit coupling, a Hubbard U or long-range dispersion forces. VASP gives the energies, forces and stresses, and our own optimiser moves the atoms and the cell, with the stress corrected for the finite cutoff."}, "structure": {"origin_choice": 2, "cell": {"a": 7.721}, "sites": [["Si", "8a", 0.125, 0.125, 0.125], ["Si", "16d", 0.5, 0.5, 0.5], ["N", "32e", 0.2574, 0.2574, 0.2574]], "relaxed_in": "SCAN", "starting_structure": "a calculated one from the Open Quantum Materials Database", "before_relaxation": {"space_group": "Fd-3m", "origin_choice": 2, "cell": {"a": 7.747}, "sites": [["Si", "8a", 0.125, 0.125, 0.125], ["Si", "16d", 0.5, 0.5, 0.5], ["N", "32e", 0.2574, 0.2574, 0.2574]]}}, "values": {"volume_Å3_per_atom": 8.22, "density_g_per_cm3": 4.05, "formation_energy_eV_per_atom": -1.136, "band_gap_eV": 4.01, "least_direct_gap_eV": 4.04, "magnetic_order": "none"}, "notes_on_the_results": {"notes": ["Relaxed Si₃N₄: space group Fd-3m, 14 atoms in the primitive cell, 8.22 Å³ per atom, 4.05 g/cm³", "Neighbours: Si1 has 4 N at 1.77 Å [SiN₄ tetrahedron]. Si2 has 6 N at 1.88 Å [SiN₆ octahedron, angles 86 to 94°]. N has 4 Si (1 at 1.77 and 3 at 1.88 Å). The shortest Si–Si distance is 2.73 Å.", "Formation energy: −1.136 eV per atom, from Si (space group Fd-3m) and N₂ molecules.", "Magnetism: no moments survive from a start with parallel spins.", "Band gap (SCAN): 4.01 eV, indirect, from a point near k = (0.33, 0.33, 0) to Γ. The least direct gap is 4.04 eV, at Γ. Here k is in the reciprocal axes of the conventional cell."]}, "run_times": {"this_calculation": ["VASP, SCAN single point, 2 runs (14 atoms): 2.7 min (6×6×6 k-mesh) and 2.9 min (4×4×4 k-mesh, spin-polarised, light settings) on 4 vCPUs (AMD EPYC).", "The learned potential PET-OMat, finite-difference Hessian to precondition DFT's relaxation (14 atoms): 11 s on 4 vCPUs (AMD EPYC).", "VASP, SCAN relaxation (14 atoms, 4×4×4 k-mesh, 3 steps): 2.2 min on 16 vCPUs (AMD EPYC).", "VASP, SCAN single point with band energies (14 atoms, 5×5×5 k-mesh, bands at 44 k-points): 7.7 min on 4 vCPUs (AMD EPYC).", "Together these used 88 vCPU-minutes."]}}